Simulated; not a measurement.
{"formula": "C10H6Br2", "space_group": "Pnma", "property": "Bader charges", "method": {"name": "r²SCAN+rVV10, with Bader's analysis of the density", "program": "our DFT code", "known_error": "In our tests on over 100 crystals, our DFT code's and VASP's mean charges of an element differed by 0.01 e in the median, and by about 0.3 e at most, in perchlorates, where our DFT code's match a calculation with all the electrons."}, "notes": ["Sites are numbered by element in the order of the structure's list, and are given only where an element's atoms differ by 0.05 e or more.", "A Bader charge is not an oxidation state: in a salt it's usually smaller, and in an alloy it also counts how the atoms share the space.", "Our own script averages the atoms' charges, and gives any maximum of the density on a bond between two like atoms of a non-metal or metalloid to those atoms."], "caution": "The crystal's structure or ground state is in some doubt; see the notes after the results.", "structure": {"cell": {"a": 8.208, "b": 15.071, "c": 7.132}, "sites": [["C", "4c", 0.0297, 0.25, 0.183], ["C", "4c", 0.2857, 0.25, 0.8513], ["C", "8d", 0.0722, 0.1753, 0.2882], ["C", "8d", 0.1411, 0.2005, 0.4603], ["C", "8d", 0.1947, 0.1443, 0.6008], ["C", "8d", 0.2411, 0.6661, 0.2752], ["H", "4c", 0.3344, 0.25, 0.9927], ["H", "4c", 0.475, 0.25, 0.4546], ["H", "8d", 0.1838, 0.0738, 0.5702], ["H", "8d", 0.2085, 0.6105, 0.3645], ["Br", "8d", 0.037, 0.0582, 0.2081]], "relaxed_in": "r²SCAN+rVV10", "starting_structure": "a measured one from the Crystallography Open Database"}, "values": {"mean_charges_e": {"C": -0.03, "H": 0.07, "Br": -0.07}, "charges_of_unlike_sites_e": {"C1": 0.01, "C2": -0.03, "C3": -0.1, "C4": 0.01, "C5": -0.02, "C6": -0.01}, "mean_basin_volumes_Å3": {"C": 10.9, "H": 6.4, "Br": 36.5}}, "ground_state": {"method": "r²SCAN+rVV10", "program": "our DFT code", "energy_above_hull_meV_per_atom": 245, "magnetic_order": "none"}, "notes_on_the_results": {"notes": ["The remaining notes are on the crystal's structure and ground state.", "In our tests on crystals of molecules, so narrow a gap in r²SCAN+rVV10 was typically 25 to 40% narrower than HSE06's, which may itself be too narrow."]}, "run_times": {"this_property": ["Our DFT code, r²SCAN+rVV10 single point with Bader charges (72 atoms, 48 k-points): 42 s on 16 vCPUs (AMD EPYC)."]}}